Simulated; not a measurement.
{"formula": "SrAl2O4", "space_group": "Ama2", "property": "Raman spectrum", "method": {"name": "harmonic modes at Γ, from force constants, Born charges and Raman tensors by perturbation theory in r²SCAN, with Placzek's formula for a powder's areas at 532 nm and 300 K, off resonance", "program": "The DFT code, with our own scripts for the modes, their symmetries and their areas", "known_error": "In our tests on 40 insulators, half of 110 measured Raman lines were met within 1.4%, and nine in ten within 7%; the line of largest area was the one that is measured strongest in 8 of 10 crystals (whose spectra we took from memory), and no efficiency was set against a measured one."}, "notes": ["Strongest means of largest area. Widths aren't calculated, and a narrow line may stand taller.", "A mode whose frequency is imaginary or zero has no Raman strength.", "Only a few kinds of bond are examined in naming a mode's motion, so it may also stretch others.", "A negative frequency is an imaginary one.", "Stability away from Γ wasn't calculated.", "The remaining notes are on the crystal's structure and ground state.", "The gap in r²SCAN is typically 20 to 30% too narrow, by our tests."], "caution": "Some of these results are doubtful; see the notes after them.", "structure": {"cell": {"a": 8.49, "b": 8.859, "c": 5.127}, "sites": [["Sr", "4b", 0.25, 0.0043, 0], ["Al", "8c", 0.054, 0.1744, 0.4664], ["O", "4a", 0, 0, 0.3334], ["O", "4b", 0.25, 0.2033, 0.3744], ["O", "8c", 0.0449, 0.1774, 0.8085]], "relaxed_in": "r²SCAN", "starting_structure": "a calculated one from the Open Quantum Materials Database"}, "values": {"lines_allowed_by_symmetry": 39, "strongest_line_cm-1": 466, "strongest_line_percent_of_area": 41, "strongest_line_efficiency_1e-9_per_cm_per_sr": 24, "total_efficiency_1e-9_per_cm_per_sr": 59, "lines": [{"frequency_cm-1": -22, "symmetry": "B1", "area_percent_of_strongest": null, "kinetic_energy_and_motion": "O 68%, Al 21%"}, {"frequency_cm-1": 38, "symmetry": "B2", "area_percent_of_strongest": null, "kinetic_energy_and_motion": "O 95%"}, {"frequency_cm-1": 113, "symmetry": "B2", "area_percent_of_strongest": 5, "kinetic_energy_and_motion": "Sr 95%"}, {"frequency_cm-1": 124, "symmetry": "A1", "area_percent_of_strongest": 33, "kinetic_energy_and_motion": "Sr 96%"}, {"frequency_cm-1": 139, "symmetry": "B1", "area_percent_of_strongest": "<1", "kinetic_energy_and_motion": "Sr 45%, O 38%, Al 17%"}, {"frequency_cm-1": 139, "symmetry": "A2", "area_percent_of_strongest": 15, "kinetic_energy_and_motion": "Sr 41%, O 39%, Al 20%"}, {"frequency_cm-1": 144, "symmetry": "A1", "area_percent_of_strongest": "<1", "kinetic_energy_and_motion": "Sr 49%, O 37%"}, {"frequency_cm-1": 154, "symmetry": "A2", "area_percent_of_strongest": "<1", "kinetic_energy_and_motion": "Sr 49%, O 26%, Al 25%"}, {"frequency_cm-1": 157, "symmetry": "B2", "area_percent_of_strongest": "<1", "kinetic_energy_and_motion": "Sr 49%, O 36%, Al 15%"}, {"frequency_cm-1": 196, "symmetry": "A1", "area_percent_of_strongest": 7, "kinetic_energy_and_motion": "O 80%"}, {"frequency_cm-1": 239, "symmetry": "B2", "area_percent_of_strongest": 1, "kinetic_energy_and_motion": "O 68%, Al 24%"}, {"frequency_cm-1": 264, "symmetry": "A2", "area_percent_of_strongest": "<1", "kinetic_energy_and_motion": "O 86%"}, {"frequency_cm-1": 287, "symmetry": "A1", "area_percent_of_strongest": 17, "kinetic_energy_and_motion": "O 92%"}, {"frequency_cm-1": 295, "symmetry": "B1", "area_percent_of_strongest": 5, "kinetic_energy_and_motion": "O 68%, Al 31%"}, {"frequency_cm-1": 300, "symmetry": "A2", "area_percent_of_strongest": 10, "kinetic_energy_and_motion": "Al 62%, O 36%"}, {"frequency_cm-1": 343, "symmetry": "B2", "area_percent_of_strongest": 2, "kinetic_energy_and_motion": "O 75%, Al 24%"}, {"frequency_cm-1": 360, "symmetry": "A1", "area_percent_of_strongest": 2, "kinetic_energy_and_motion": "O 93%"}, {"frequency_cm-1": 387, "symmetry": "B2", "area_percent_of_strongest": "<1", "kinetic_energy_and_motion": "O 91%"}, {"frequency_cm-1": 392, "symmetry": "B1", "area_percent_of_strongest": "<1", "kinetic_energy_and_motion": "O 64%, Al 36%"}, {"frequency_cm-1": 399, "symmetry": "A2", "area_percent_of_strongest": 3, "kinetic_energy_and_motion": "O 57%, Al 43%"}, {"frequency_cm-1": 430, "symmetry": "A1", "area_percent_of_strongest": 5, "kinetic_energy_and_motion": "O 56%, Al 44%"}, {"frequency_cm-1": 438, "symmetry": "B1", "area_percent_of_strongest": 1, "kinetic_energy_and_motion": "Al 54%, O 45%"}, {"frequency_cm-1": 451, "symmetry": "B2", "area_percent_of_strongest": 5, "kinetic_energy_and_motion": "O 60%, Al 40%"}, {"frequency_cm-1": 466, "symmetry": "A1", "area_percent_of_strongest": 100, "kinetic_energy_and_motion": "O 84%, Al 16%"}, {"frequency_cm-1": 494, "symmetry": "A2", "area_percent_of_strongest": 8, "kinetic_energy_and_motion": "O 77%, Al 23%"}, {"frequency_cm-1": 591, "symmetry": "B2", "area_percent_of_strongest": 1, "kinetic_energy_and_motion": "Al 57%, O 43%"}, {"frequency_cm-1": 592, "symmetry": "A1", "area_percent_of_strongest": 1, "kinetic_energy_and_motion": "Al 77%, O 23%; stretches Al–O"}, {"frequency_cm-1": 637, "symmetry": "A2", "area_percent_of_strongest": 3, "kinetic_energy_and_motion": "Al 70%, O 30%; stretches Al–O"}, {"frequency_cm-1": 642, "symmetry": "A1", "area_percent_of_strongest": 1, "kinetic_energy_and_motion": "Al 69%, O 31%; stretches Al–O"}, {"frequency_cm-1": 667, "symmetry": "B1", "area_percent_of_strongest": "<1", "kinetic_energy_and_motion": "Al 61%, O 39%; stretches Al–O"}, {"frequency_cm-1": 687, "symmetry": "B2", "area_percent_of_strongest": "<1", "kinetic_energy_and_motion": "Al 55%, O 45%; stretches Al–O"}, {"frequency_cm-1": 775, "symmetry": "B1", "area_percent_of_strongest": "<1", "kinetic_energy_and_motion": "O 86%; stretches Al–O"}, {"frequency_cm-1": 808, "symmetry": "A2", "area_percent_of_strongest": 3, "kinetic_energy_and_motion": "O 70%, Al 30%; stretches Al–O"}, {"frequency_cm-1": 810, "symmetry": "A1", "area_percent_of_strongest": 3, "kinetic_energy_and_motion": "O 71%, Al 29%; stretches Al–O"}, {"frequency_cm-1": 814, "symmetry": "B2", "area_percent_of_strongest": 2, "kinetic_energy_and_motion": "O 73%, Al 27%; stretches Al–O"}, {"frequency_cm-1": 851, "symmetry": "B1", "area_percent_of_strongest": 1, "kinetic_energy_and_motion": "O 74%, Al 26%; stretches Al–O"}, {"frequency_cm-1": 872, "symmetry": "B2", "area_percent_of_strongest": "<1", "kinetic_energy_and_motion": "O 79%, Al 21%; stretches Al–O"}, {"frequency_cm-1": 884, "symmetry": "B1", "area_percent_of_strongest": "<1", "kinetic_energy_and_motion": "O 88%; stretches Al–O"}, {"frequency_cm-1": 932, "symmetry": "A2", "area_percent_of_strongest": 2, "kinetic_energy_and_motion": "O 79%, Al 21%; stretches Al–O"}], "optical_modes_by_where_symmetry_allows_them": {"Raman": "9A2", "Raman and infrared": "10A1 + 9B1 + 11B2"}, "mean_electronic_permittivity": 2.75}, "ground_state": {"method": "r²SCAN", "program": "dft", "energy_above_hull_meV_per_atom": 15, "magnetic_order": "none"}, "notes_on_the_results": {"notes": ["Its lines under 50 cm⁻¹ aren't counted among the strongest, in the shares or in the efficiencies. They lie close to the laser's own line, and their areas go nearly as the inverse square of an unsure frequency. As calculated, and in percent of the strongest line above 50 cm⁻¹, the area is 2 at 38 cm⁻¹.", "In the vibration at 466 cm⁻¹, with the largest move of an atom taken as 0.1 Å, the first-order changes of length include +0.03 to +0.05 Å for Al–O (1.75 to 1.76 Å long) and −0.10 to +0.02 Å for Sr–O (2.52 to 2.74 Å long, and changing most at 2.52).", "For the three strongest lines above 50 cm⁻¹, the sites with at least 15% of the kinetic energy are: O3 (59%), O1 (17%) and Al (16%) in the A1 line at 466 cm⁻¹; Sr (96%) in the A1 line at 124 cm⁻¹; O2 (70%) and O3 (21%) in the A1 line at 287 cm⁻¹. An element's sites are numbered in the structure's order.", "The lowest frequency is too near zero to tell whether the crystal would distort, since for such a vibration a real one under 30 cm⁻¹ can't be told from an imaginary one.", "Polar modes are given at their transverse frequencies, with only the Raman area that is scattered within about 15 cm⁻¹ of those. Their longitudinal and oblique waves scatter at other frequencies, up to 949 cm⁻¹, and are left out of the lines, the total and the shares.", "The remaining notes are on the crystal's structure and ground state.", "The crystal lies 15 meV per atom above another structure of this formula, a measured one (COD 2002284) in space group P2_1."]}, "run_times": {"this_property": ["r²SCAN DFPT Γ-point phonons, permittivity and Born charges with their ground state (14 atoms, 48 k-points, further k-points of its own for the field's response): 27 s on 16 vCPUs (AMD EPYC).", "r²SCAN DFPT Raman tensors and χ⁽²⁾ with their ground state (14 atoms, 18 k-points, 75-point k-mesh for the density and further k-points of its own for the field's response): 33 s on 16 vCPUs (AMD EPYC).", "Together these used 16 vCPU-minutes."]}}